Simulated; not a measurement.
{"formula": "PmDyV2O8", "space_group": "I-4m2", "property": "effective masses", "method": {"name": "r²SCAN without spin–orbit coupling or phonons, as the bare bands' conductivity masses, averaged over each edge's carriers at 300 K", "program": "Our DFT code and BoltzTraP2 26.3.1"}, "notes": ["A carrier's mass is the harmonic mean over directions.", "The distance to the next band is the least at one k-point, among the states within 0.1 eV of the edge.", "Real 4f levels, which are left out, can lie within the gap, and then take the place of a band edge.", "The remaining notes are on the crystal's structure and ground state.", "Pm and Dy are calculated as trivalent, with their 4f electrons held in the core, so those moments and levels are left out. Their PAW files are pslibrary's, regenerated with an added f projector that was set by agreement with VASP.", "The gap in r²SCAN is usually too narrow, but the 4f levels that are left out, above all Pr's and Tb's, can really lie inside a wide gap, and make the real one narrower still."], "caution": "Some of these results are doubtful; see the notes after them.", "values": {"electron_mass_mₑ": 1.2, "electron_masses_by_direction_mₑ": {"in the ab plane": 1.3, "along c": 0.98}, "electron_density_of_states_mass_mₑ": 1.2, "effective_density_of_conduction_states_at_300_K_per_cm3": 3.2e+19, "conduction_bottom_at": "Γ", "distance_to_the_next_conduction_band_eV": 0.64, "hole_mass_mₑ": 4.3, "hole_masses_by_direction_mₑ": {"in the ab plane": 3.6, "along c": 7.1}, "hole_density_of_states_mass_mₑ": 6.9, "effective_density_of_valence_states_at_300_K_per_cm3": 4.5e+20, "valence_top_at": "Γ", "distance_to_the_next_valence_band_eV": 0.02}, "structure": {"cell": {"a": 7.221, "c": 6.333}, "sites": [["Pm", "2a", 0, 0, 0], ["Dy", "2c", 0, 0.5, 0.25], ["V", "2b", 0, 0, 0.5], ["V", "2d", 0, 0.5, 0.75], ["O", "8i", 0.1847, 0, 0.669], ["O", "8i", 0.3207, 0, 0.0747]], "relaxed_in": "r²SCAN", "starting_structure": "a calculated one from the Alexandria database"}, "ground_state": {"method": "r²SCAN", "program": "our DFT code", "energy_above_hull_meV_per_atom": 5, "magnetic_order_without_4f_moments": "none"}, "notes_on_the_results": {"on_the_method": {"known_error": "We have no test on bands as narrow as its holes', whose masses depend strongly on the functional, and whose real carriers often hop as small polarons."}}, "run_times": {"this_property": ["Our DFT code, r²SCAN single point with band energies, 3 runs (12 atoms, 4×4×4 k-mesh): from 10 s (bands at 1 k-point) to 19 s (bands at 40 k-points) on 4 vCPUs (Intel Xeon), summing to 44 s.", "Our DFT code, r²SCAN single point with band energies, 4 runs (12 atoms, 4×4×4 k-mesh): from 12 s (bands at 222 k-points) to 24 s (bands at 320 k-points) on 16 vCPUs (Intel Xeon), summing to 70 s.", "BoltzTraP2, band interpolation and Boltzmann transport (12 atoms, 7 bands, 512 irreducible k-points): 25 s on 4 vCPUs (AMD EPYC).", "Together these used 23 vCPU-minutes."]}}